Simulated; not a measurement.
{"formula": "Li4SrN2", "space_group": "I4_1/amd", "property": "spin–orbit splittings at the band edges", "method": {"name": "r²SCAN with spin–orbit coupling", "program": "dft", "known_error": "In our tests on 11 semiconductors with no atom heavier than tellurium, r²SCAN's split-off energies were typically 5% under the measured ones (in Carrier and Wei, arXiv:cond-mat/0403409), while its gaps are usually too narrow, and its spin splittings have had only one test against measurement (Sakano et al., arXiv:1205.3005)."}, "notes": ["The bands, and so the gap, were made self-consistent with spin–orbit coupling, with no atom moved.", "The crystal has an inversion, which with time reversal keeps every level twofold, so no band's spins are split.", "Coordinates of k are in the reciprocal axes of the conventional cell.", "The remaining notes are on the crystal's structure and ground state.", "The gap in r²SCAN is typically 20 to 30% too narrow, by our tests."], "values": {"r²SCAN_gap_without_the_coupling_eV": 1.33, "r²SCAN_gap_with_the_coupling_eV": 1.33, "valence_top_at": "near k = (0.5, 0, 0.33)", "conduction_bottom_at": "Γ", "valence_spin_splitting_meV": 0, "valence_spin_splitting_coefficient_α_eV_Å": 0, "conduction_spin_splitting_meV": 0, "conduction_spin_splitting_coefficient_α_eV_Å": 0}, "structure": {"origin_choice": 2, "cell": {"a": 3.797, "c": 26.859}, "sites": [["Li", "8e", 0, 0.25, 0.3029], ["Li", "8e", 0, 0.25, 0.7711], ["Sr", "4a", 0, 0.75, 0.125], ["N", "8e", 0, 0.25, 0.0567]], "relaxed_in": "r²SCAN", "starting_structure": "a calculated one from the Materials Project"}, "ground_state": {"method": "r²SCAN", "program": "dft", "energy_above_hull_meV_per_atom": 0, "magnetic_order": "none"}, "notes_on_the_results": {"notes": ["Without the coupling, neither edge is a threefold level that lies clear of the other bands, so no split-off energy is given."]}, "run_times": {"this_property": ["r²SCAN+SOC single point with band energies (14 atoms, 49 k-points, with a search for the band edges over many further k-points): 10 s on 16 vCPUs (AMD EPYC)."]}}